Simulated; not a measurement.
{"formula": "RbKGa2H8", "space_group": "R-3", "property": "band gap", "method": {"name": "HSE06, without phonons or spin–orbit coupling, but for the values that name the coupling", "program": "dft"}, "notes": ["HSE06's band edges were sought on its k-mesh, at points where the ground state's bands lie at or near their edges, and where its own levels pointed to a narrower gap. So a place that symmetry doesn't fix is usually taken from those bands, and is only rough.", "Coordinates of k are in the reciprocal axes of the conventional cell."], "values": {"band_gap_eV": 6.08, "gap_type": "indirect", "valence_top_at": "Γ", "conduction_bottom_at": "zone-boundary point k = (0, 0.5, 1)", "least_direct_gap_eV": 6.24, "least_direct_gap_at": "near k = (0.01, 0.31, 1.4)", "band_gap_with_spin_orbit_eV": 6.05}, "structure": {"cell": {"a": 5.371, "c": 23.997}, "sites": [["Rb", "3a", 0, 0, 0], ["K", "3b", 0, 0, 0.5], ["Ga", "6c", 0, 0, 0.252], ["H", "6c", 0, 0, 0.3182], ["H", "18f", 0.021, 0.4446, 0.4363]], "relaxed_in": "r²SCAN", "starting_structure": "a calculated one from the Alexandria database"}, "ground_state": {"method": "r²SCAN", "program": "dft", "energy_above_hull_meV_per_atom": 13, "band_gap_eV": 5.39, "magnetic_order": "none"}, "notes_on_the_results": {"notes": ["The gap with spin–orbit coupling is HSE06's, less the 0.03 eV that the coupling takes from the gap in r²SCAN on this structure."], "on_the_method": {"known_error": "In our tests on 19 crystals other than halides to which it gave over 6 eV, HSE06 missed the measured gap, mostly an edge of absorption, by 0.65 eV on average, and was usually too narrow."}}, "run_times": {"this_property": ["HSE06 single point with band energies (12 atoms, 32 k-points, bands at 2 k-points): 11 s on 16 vCPUs (Intel Xeon).", "r²SCAN+SOC single point with band energies (12 atoms, 49 k-points, with a search for the band edges over many further k-points): 8 s on 16 vCPUs (Intel Xeon).", "Together these used 5.1 vCPU-minutes.", "Of these, the runs added for a study of the band edges with spin–orbit coupling (methods run: r²SCAN+SOC) used 2.1 vCPU-minutes.", "A calculation may also rest on runs that weren't added for it."]}}